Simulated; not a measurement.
{"formula": "V5Fe3", "space_group": "P4/mmm", "property": "electric field gradients and quadrupole couplings", "method": {"name": "r²SCAN", "program": "dft", "known_error": "In our tests on 74 crystals, none a known magnet or with a U, 83 quadrupole couplings lay typically 10% from the measured ones, but small ones can be far off, and in four salts with nearly degenerate d orbitals Fe's Mössbauer splittings were mostly 1.6 to 3 times too large."}, "notes": ["The gradients are for atoms at rest. Vzz is the tensor's principal value of largest size. A coupling is the size of eQVzz/h, for the isotope's tabulated quadrupole moment Q (Stone, IAEA, INDC(NDS)-0833, 2021). A site's number counts its element's sites in the structure's order.", "The gradients are those of the magnetic state, whose order, uneven filling of the orbitals or slight distortion can give a site a gradient or an asymmetry that the structure's symmetry forbids. Where it makes a site's atoms differ, the largest is given. An NQR line leaves out the hyperfine field of that order, which would split it.", "The remaining notes are on the crystal's structure and ground state.", "r²SCAN puts the magnetic metals Cr, Fe and Co too low in energy beside many of their compounds, so one that has been made can seem unstable, most of all where that element is among its competing phases.", "r²SCAN can give a metal moments that are too large, or that the real one lacks, and can choose the wrong order."], "caution": "Some of these results are doubtful; see the notes after them.", "structure": {"cell": {"a": 2.961, "c": 11.669}, "sites": [["V", "1a", 0, 0, 0], ["V", "2g", 0, 0, 0.248], ["V", "2h", 0.5, 0.5, 0.3762], ["Fe", "1b", 0, 0, 0.5], ["Fe", "2h", 0.5, 0.5, 0.1246]], "relaxed_in": "r²SCAN", "starting_structure": "a calculated one from the Alexandria database"}, "values": {"sites": {"V1": {"Vzz_1e21_V_per_m2": 0.64, "asymmetry": 0.0, "Vzz_axis": "along c", "isotope": "51V", "quadrupole_coupling_size_MHz": 0.802, "highest_NQR_line_MHz": 0.172}, "V2": {"Vzz_1e21_V_per_m2": 1.65, "asymmetry": 0.0, "Vzz_axis": "along c", "isotope": "51V", "quadrupole_coupling_size_MHz": 2.08, "highest_NQR_line_MHz": 0.445}, "V3": {"Vzz_1e21_V_per_m2": 2.23, "asymmetry": 0.0, "Vzz_axis": "along c", "isotope": "51V", "quadrupole_coupling_size_MHz": 2.8, "highest_NQR_line_MHz": 0.6}, "Fe1": {"Vzz_1e21_V_per_m2": -3.47, "asymmetry": 0.0}, "Fe2": {"Vzz_1e21_V_per_m2": -1.47, "asymmetry": 0.0}}}, "ground_state": {"method": "r²SCAN", "program": "dft", "energy_above_hull_meV_per_atom": 19, "magnetic_order": "ferrimagnetic"}, "notes_on_the_results": {"notes": ["By Löwdin's projections, V1's d orbitals hold 3.95 electrons, and dxy + dx²−y² − (dxz + dyz)/2 − dz² is −0.01, with z along the axis of Vzz; V2's d orbitals hold 4.00 electrons, and dxy + dx²−y² − (dxz + dyz)/2 − dz² is +0.02, with z along the axis of Vzz; V3's d orbitals hold 3.99 electrons, and dxy + dx²−y² − (dxz + dyz)/2 − dz² is +0.01, with z along the axis of Vzz. These counts move charge from anions to cations, so they compare only between sites with like neighbours, and to about 0.03 electron. A positive imbalance makes Vzz more positive, but uneven p orbitals, which aren't counted, often outweigh it.", "At Fe1 and Fe2, a coarser mesh of k-points may change the gradient by up to a quarter, or by 0.04 × 10²¹ V/m² where it is small."]}, "run_times": {"this_property": ["r²SCAN single point with electric field gradients, 2 runs (8 atoms, spin-polarised): 35 s (1,800 k-points) and 60 s (3,920 k-points) on 16 vCPUs (AMD EPYC).", "r²SCAN single point (8 atoms, 864 k-points, spin-polarised): 88 s on 4 vCPUs (AMD EPYC).", "Together these used 31 vCPU-minutes."]}}